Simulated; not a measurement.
{"formula": "La2Cu3AuSn4", "space_group": "P-4m2", "property": "electric field gradients and quadrupole couplings", "method": {"name": "r²SCAN", "program": "dft", "known_error": "These runs use's own PAW data, which differ from the ground state's."}, "notes": ["The gradients are for atoms at rest. Vzz is the tensor's principal value of largest size. A coupling is the size of eQVzz/h, for the isotope's tabulated quadrupole moment Q (Stone, IAEA, INDC(NDS)-0833, 2021). A site's number counts its element's sites in the structure's order.", "Spin–orbit coupling is left out, which can move the gradients at and beside Au and Sn. In our tests it moved some heavy elements' by next to nothing, and Bi's in Bi₂Se₃ by over half."], "structure": {"cell": {"a": 4.556, "c": 10.686}, "sites": [["La", "2g", 0, 0.5, 0.2448], ["Cu", "1a", 0, 0, 0], ["Cu", "2g", 0, 0.5, 0.6276], ["Au", "1b", 0.5, 0.5, 0], ["Sn", "1c", 0.5, 0.5, 0.5], ["Sn", "1d", 0, 0, 0.5], ["Sn", "2g", 0, 0.5, 0.8648]], "relaxed_in": "r²SCAN", "starting_structure": "a calculated one from the Alexandria database"}, "values": {"sites": {"La": {"Vzz_1e21_V_per_m2": 3.05, "asymmetry": 0.07, "isotope": "139La", "quadrupole_coupling_size_MHz": 15.2, "highest_NQR_line_MHz": 3.26}, "Cu1": {"Vzz_1e21_V_per_m2": -1.38, "asymmetry": 0.0, "isotope": "63Cu", "quadrupole_coupling_size_MHz": 7.33, "highest_NQR_line_MHz": 3.67}, "Cu2": {"Vzz_1e21_V_per_m2": -0.23, "asymmetry": 0.78, "isotope": "63Cu", "quadrupole_coupling_size_MHz": 1.25, "highest_NQR_line_MHz": 0.683}, "Au": {"Vzz_1e21_V_per_m2": -7.38, "asymmetry": 0.0, "Vzz_axis": "along c", "isotope": "197Au", "quadrupole_coupling_size_MHz": 97.7, "highest_NQR_line_MHz": 48.8}, "Sn1": {"Vzz_1e21_V_per_m2": -18.2, "asymmetry": 0.0}, "Sn2": {"Vzz_1e21_V_per_m2": -18.7, "asymmetry": 0.0}, "Sn3": {"Vzz_1e21_V_per_m2": -1.79, "asymmetry": 0.51}}}, "ground_state": {"method": "r²SCAN", "program": "dft", "energy_above_hull_meV_per_atom": 5, "magnetic_order": "none"}, "notes_on_the_results": {"notes": ["By Löwdin's projections in the DFT code, Au's d orbitals hold 9.62 electrons, and dxy + dx²−y² − (dxz + dyz)/2 − dz² is +0.02, with z along the axis of Vzz. These counts move charge from anions to cations, so they compare only between sites with like neighbours, and to about 0.03 electron. A positive imbalance makes Vzz more positive, but uneven p orbitals, which aren't counted, often outweigh it.", "The gradient at Au is less sure than the known error says. Those of linear gold(I) were 11 to 38% too small, and those of square-planar gold(III) up to 1.9 mm/s off, most of all where the measured one is near zero.", "At La, Cu1, Cu2, Sn1, Sn2 and Sn3, a coarser mesh of k-points may change the gradient by up to a quarter, or by 0.04 × 10²¹ V/m² where it is small."]}, "run_times": {"this_property": ["r²SCAN single point with electric field gradients (10 atoms, 1,800 k-points): 1.8 min on 4 vCPUs (Intel Xeon).", "r²SCAN single point with electric field gradients on a coarser k-mesh as a check (10 atoms, 784 k-points): 98 s on 4 vCPUs (Intel Xeon).", "r²SCAN single point (10 atoms, 384 k-points): 50 s on 4 vCPUs (AMD EPYC).", "Together these used 17 vCPU-minutes."]}}